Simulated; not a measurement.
{"series": "Exchange of hydroxide, oxide or water for HF, to give Mo(VI) with 3 × fluoride, at a net charge of q", "what_changes": "the net charge q, by protons", "about": "These values are gathered from the members' own records, and the series may have further members that aren't given here. A pair of members is compared in the methods that have both. The methods disagree on it if two put it in opposite orders, each by more than any stated margin, and it's otherwise too close to tell if one is within that margin. Signs are counted likewise. A percentage is null where the mean size is within the margin. Agreement between methods doesn't show that they're right.", "quantities": [{"quantity": "log₁₀ K of exchange, with 12 outer waters", "methods_and_checks": ["Single points in def2-TZVPD and SMD water, with any CCSD(T) in a local approximation (DLPNO) and near its basis limit, on B3LYP-D4's structures and vibrations of the lowest forms that a learned potential proposed, at 25 °C. Any CCSD(T) has ωB97M-V's outer waters. All methods share their arrangements, which scatter by about 6 kJ/mol a solute, so small differences between members may be chance. We found too few measured constants of this sort to check it. As a rough guide, this is the check of our binding constants. Against 553 binding constants that were measured, or follow from measured constants, ωB97M-V's values with 12 outer waters were 2.5 powers of ten off on average (50% of their mean size), with a mean error of +1.8.", {"for": ["q = 0", "q = −2"], "about": "The local approximation can err more for a metal's oxo ions than for other species. On seven such reactions it was within 0.04 eV of canonical CCSD(T) for four, and off by 1.0, 2.2 and 2.3 powers of ten for the rest, the last being for HMnO₄'s pKa with no outer waters, which it puts at −2.0 against the canonical −4.3 (about 50% off)."}], "members": [{"member": "q = 0", "note": "[MoO₂F₂(H₂O)₂] + HF ⇌ [MoOF₃(OH)(H₂O)] + H₂O. Its record lists a doubt.", "ωB97M-V": -8.0, "PBE0-D3(BJ)": -7.6, "r²SCAN-D4": -7.8}, {"member": "q = −1", "note": "[MoO₂F₂(OH)(H₂O)]⁻ + HF ⇌ [MoO₂F₃(H₂O)]⁻ + H₂O.", "ωB97M-V": 5.6, "PBE0-D3(BJ)": 4.5, "r²SCAN-D4": 4.9}, {"member": "q = −2", "note": "[MoO₃F₂(H₂O)]²⁻ + HF ⇌ [MoO₂F₃(OH)]²⁻ + H₂O.", "ωB97M-V": 1.5, "PBE0-D3(BJ)": -0.1, "r²SCAN-D4": -0.5, "CCSD(T)": 0.3}]}, {"quantity": "log₁₀ K of exchange, with no outer waters", "methods_and_checks": ["Single points in def2-TZVPD and SMD water, with any CCSD(T) in a local approximation (DLPNO) and near its basis limit, on B3LYP-D4's structures and vibrations of the lowest forms that a learned potential proposed, at 25 °C. Each species' form was chosen by ωB97M-V, allowing for outer waters, and so needn't be its lowest without them, or in another method. We found too few measured constants of this sort to check it. As a rough guide, this is the check of our binding constants. Against 553 binding constants that were measured, or follow from measured constants, ωB97M-V's values with no outer waters were 9.3 powers of ten off on average (185% of their mean size), with a mean error of +9.3.", "The local approximation can err more for a metal's oxo ions than for other species. On seven such reactions it was within 0.04 eV of canonical CCSD(T) for four, and off by 1.0, 2.2 and 2.3 powers of ten for the rest, the last being for HMnO₄'s pKa with no outer waters, which it puts at −2.0 against the canonical −4.3 (about 50% off)."], "members": [{"member": "q = 0", "note": "[MoO₂F₂(H₂O)₂] + HF ⇌ [MoOF₃(OH)(H₂O)] + H₂O. Its record lists a doubt.", "ωB97M-V": -3.0, "PBE0-D3(BJ)": -2.8, "r²SCAN-D4": -0.9, "LC-ωPBE-D3(BJ)": -2.4}, {"member": "q = −1", "note": "[MoO₂F₂(OH)]⁻ + HF ⇌ [MoO₂F₃(H₂O)]⁻.", "ωB97M-V": 6.1, "PBE0-D3(BJ)": 4.6, "r²SCAN-D4": 6.6, "LC-ωPBE-D3(BJ)": 5.7, "CCSD(T)": 5.9}, {"member": "q = −2", "note": "[MoO₃F₂(H₂O)]²⁻ + HF ⇌ [MoO₂F₃(OH)]²⁻ + H₂O.", "ωB97M-V": 7.7, "PBE0-D3(BJ)": 6.8, "r²SCAN-D4": 7.5, "LC-ωPBE-D3(BJ)": 8.3, "CCSD(T)": 6.5}]}, {"quantity": "the product's shortest bond from the centre to that ligand, in Å", "methods_and_checks": ["B3LYP-D4 in C-PCM water, with no outer waters. Each species' form was chosen by ωB97M-V, allowing for outer waters, and so needn't be its lowest without them, or in another method."], "members": [{"member": "q = 0", "note": "In [MoOF₃(OH)(H₂O)].", "B3LYP-D4": 1.889}, {"member": "q = −1", "note": "In [MoO₂F₃(H₂O)]⁻.", "B3LYP-D4": 1.93}, {"member": "q = −2", "note": "In [MoO₂F₃(OH)]²⁻.", "B3LYP-D4": 1.977}]}]}